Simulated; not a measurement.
{"formula": "K4Zn2SnGe", "space_group": "Amm2", "property": "Bader charges", "method": {"name": "r²SCAN, with Bader's analysis of the density", "program": "our DFT code", "known_error": "In our tests on over 100 crystals, our DFT code's and VASP's mean charges of an element differed by 0.01 e in the median, and by about 0.3 e at most, in perchlorates, where our DFT code's match a calculation with all the electrons."}, "notes": ["A Bader charge is not an oxidation state: in a salt it's usually smaller, and in an alloy it also counts how the atoms share the space.", "Our own script averages the atoms' charges, and gives any maximum of the density on a bond between two like atoms of a non-metal or metalloid to those atoms.", "The values leave out spin–orbit coupling."], "caution": "The crystal's structure or ground state is in some doubt; see the notes after the results.", "structure": {"cell": {"a": 6.26, "b": 10.671, "c": 7.973}, "sites": [["K", "4d", 0, 0.1641, 0], ["K", "4e", 0.5, 0.173, 0.2935], ["Zn", "4c", 0.2693, 0, 0.6645], ["Sn", "2a", 0, 0, 0.418], ["Ge", "2b", 0.5, 0, 0.9038]], "relaxed_in": "r²SCAN", "starting_structure": "a calculated one from the Open Quantum Materials Database"}, "values": {"mean_charges_e": {"K": 0.73, "Zn": -0.24, "Sn": -1.22, "Ge": -1.23}, "mean_basin_volumes_Å3": {"K": 25.4, "Zn": 31.5, "Sn": 55.4, "Ge": 46.2}}, "ground_state": {"method": "r²SCAN", "program": "our DFT code", "energy_above_hull_meV_per_atom": 0, "magnetic_order": "none"}, "notes_on_the_results": {"notes": ["The remaining notes are on the crystal's structure and ground state.", "In r²SCAN, a gap as narrow as this crystal's is often half the real one, or less."]}, "run_times": {"this_property": ["Our DFT code, r²SCAN single point with Bader charges (8 atoms, 144 k-points): 29 s on 4 vCPUs (Intel Xeon)."]}}